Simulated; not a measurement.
{"formula": "NbSe2Cl2", "space_group": "P-1", "property": "point defect", "of": {"defect": "Se vacancy", "site": ["Se", "2i", 0.2684, 0.4539, 0.1455]}, "method": {"name": "HSE06 supercell at one k-point, with the atoms held where r²SCAN+rVV10 left them after a search in PBEsol, and corrected for its size", "program": "VASP 6.6.1, with our DFT code for the band gap and the permittivities, and pydefect 0.10.1 for the correction", "known_error": "Seven anion vacancies' levels were 0.5 eV from measured ones on average."}, "notes": ["Charges from +2 to −2 were calculated, in a supercell of 50 atoms whose images lie 10.3 Å apart. There, at one mean-value k-point, away from Γ, VASP relaxed twelve defect structures with PBEsol, and then, with r²SCAN+rVV10, the best at each charge that the defect held. A relaxation stops, often at its first step in the second functional, once it is predicted to gain under 4 meV more in the first or 8 meV in the second, and that gain is counted. One that runs out of steps may have up to 50 meV left. The size correction (after Kumagai and Oba) uses a static permittivity of 4.8 to 8.5 by axis. Of two sites it is on the one that is lowest at a charge of 0, by 0.00 eV in PBEsol. Its other charges were started only there, and on another site its levels may differ.", "Only the nearest neighbours are listed, so longer bonds may be left out.", "The remaining notes are on the crystal's structure and ground state.", "The gap in r²SCAN+rVV10 is typically 20 to 30% too narrow, by our tests."], "caution": "Some of these results are doubtful; see the notes after them.", "values": {"host_band_gap_eV": 1.88, "stable_charges": [0], "further_charges_may_be_stable": true, "transition_levels": []}, "structure": {"cell": {"a": 6.346, "b": 6.54, "c": 7.294, "alpha": 66.94, "beta": 68.6, "gamma": 60.99}, "sites": [["Nb", "2i", 0.128, 0.2427, -0.0001], ["Se", "2i", 0.0837, 0.6048, 0.6672], ["Se", "2i", 0.2684, 0.4539, 0.1455], ["Cl", "2i", 0.1594, 0.9871, 0.7836], ["Cl", "2i", 0.4229, 0.8534, 0.2175]], "relaxed_in": "r²SCAN+rVV10", "starting_structure": "a measured one from the Crystallography Open Database"}, "ground_state": {"method": "r²SCAN+rVV10", "program": "our DFT code", "energy_above_hull_meV_per_atom": 0, "magnetic_order": "none"}, "notes_on_the_results": {"notes": ["VASP then ran HSE06 on three of the defect's structures and on the perfect cell, with the atoms held. Those are the states that were stable in r²SCAN or might become so, and the hybrid hasn't tested any other charge. The valence-band top is the perfect cell's highest level, moved by r²SCAN's step from its k-point to the true top, and the gap of 1.9 eV is HSE06's by our DFT code.", "The study in r²SCAN has these doubts. At a charge of −2, but for the move of the conduction-band bottom to HSE06's, electrons are bound hardly more deeply than in the perfect crystal, if at all, and may lie on the host. So that charge isn't counted. The charge −1 misses being stable by 0.29 eV. But its electron is taken to move with the conduction-band bottom from r²SCAN to HSE06, which adds 0.36 eV, while those at −2 aren't, in much the same structure. So it may be stable, and its energy and levels aren't settled. Whether a charge more negative than 0 is stable isn't known, since that turns on an energy that this method can't give. The hybrid ran only on its structures, so a level beside a charge of −2 isn't settled here either.", "A charge of −1 or −2 isn't counted, since its last carriers may belong to the host, and stay near the defect only in so small a cell. But it may be a real state of the defect.", "As the Fermi level rises through the gap, the defect's charge seems to go from 0 to −1, then −2. (0/−1) isn't settled, and came out 1.75 eV above the valence-band top and 0.13 eV below the conduction-band bottom. (−1/−2) isn't settled, and came out 1.80 eV above the valence-band top and 0.08 eV below the conduction-band bottom. No positive state was found to be stable in the gap.", "Counting from the valence-band top, the study from r²SCAN+rVV10's energies, in the same gap, has (0/−2) at 1.61 eV. Not all of that study's levels are settled.", "At a charge of 0, one Se atom nearby moves 1.0 Å, to lie between two empty sites, and then has 2 Nb at 2.47 Å. At a charge of −1, with one unpaired electron and 83% of the atoms' spin on four Se, one Se atom nearby moves 1.0 Å, to lie between two empty sites, and then has 2 Nb at 2.47 Å. At a charge of −2, its nearest Se (at first 2.28 Å away) moves about 0.95 Å inwards, and its 2 nearest Nb (at first 2.62 Å away) move about 0.1 Å outwards.", "That near the conduction-band bottom, and at so high a charge, (−1/−2) may not lie in the gap at all, given the error of the correction for the cell's size."]}, "run_times": {"this_property": ["Our DFT code, r²SCAN single point, 2 runs (10 atoms): 7 s (48 k-points) and 22 s (180 k-points) on 4 vCPUs.", "Our DFT code, r²SCAN single point with band energies, 4 runs (10 atoms): from 10 s (100 k-points, bands at 4 k-points) to 38 s (48 k-points, bands at 190 k-points) on 4 vCPUs (Intel Xeon), summing to 90 s.", "Our DFT code, HSE06 single point with band energies (10 atoms, 72 k-points, bands at 3 k-points): 4.8 min on 16 vCPUs (Intel Xeon Platinum 8259CL).", "Our DFT code, r²SCAN DFPT Γ-point phonons, permittivity and Born charges with their ground state (10 atoms, 100 k-points, further k-points of its own for the field's response): 57 s on 16 vCPUs (AMD EPYC).", "pydefect, finite-size charge corrections, 13 runs: 2 s each on 4 vCPUs (Intel Xeon), summing to 26 s.", "Its runs, timed or not, include those on the perfect crystal, and the semilocal search for the defect's structures."]}}